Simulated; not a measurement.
{"formula": "TiFeRh6", "space_group": "P4/mmm", "property": "altermagnetism and spin splitting", "method": {"name": "r²SCAN", "program": "dft", "known_error": "Its classing of a given order agreed with a second analysis for all 137 antiferromagnets in our tests, so it is as sure as the calculated order and structure."}, "notes": ["The remaining notes are on the crystal's structure and ground state.", "r²SCAN puts the magnetic metals Cr, Fe and Co too low in energy beside many of their compounds, so one that has been made can seem unstable, most of all where that element is among its competing phases.", "r²SCAN can give a metal moments that are too large, or that the real one lacks, and can choose the wrong order."], "structure": {"cell": {"a": 5.371, "c": 3.803}, "sites": [["Ti", "1a", 0, 0, 0], ["Fe", "1c", 0.5, 0.5, 0], ["Rh", "2f", 0, 0.5, 0], ["Rh", "4k", 0.2528, 0.2528, 0.5]], "relaxed_in": "r²SCAN", "starting_structure": "a calculated one from the Alexandria database"}, "values": {"is_altermagnet": false, "largest_spin_moment_within_a_sphere_μB": 3.39}, "ground_state": {"method": "r²SCAN", "program": "dft", "energy_above_hull_meV_per_atom": 17, "magnetic_order": "antiferromagnetic"}, "notes_on_the_results": {"notes": ["In the calculated order, spins are parallel out to 3.80 Å, and opposed in half of the Fe–Fe pairs at 5.37 Å and in half at 6.58 Å. The real crystal's pattern can be another.", "It isn't an altermagnet, since a translation takes one spin's atoms to the other's, which makes the two spins' bands the same at every k-point. None of the orders that were searched is one."]}}